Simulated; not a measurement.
{"formula": "SrBiO3", "space_group": "R-3", "property": "electronic permittivity and Born charges", "method": {"name": "HSE06 perturbation theory, with the ions held, on the structure from r²SCAN", "program": "dft", "known_error": "In our tests of HSE06 on 19 crystals without moments, the electronic permittivity was typically 2% from the measured one, and at worst 35% too low."}, "notes": ["The indices and the reflectance, at normal incidence, hold well below the gap and above the vibrations, and the polarisability is by Clausius and Mossotti's relation. A single permittivity is a mean over directions, and the single index and the reflectance follow from the mean electronic permittivity. The principal indices are listed lowest first, and the birefringence is their spread.", "Tensors have x along a and y in the plane of a and b, and a Born tensor is that of the atom at its site's listed position, with a row for each direction of the field. An element's sites are numbered in the structure's order.", "The structure's stability wasn't tested in HSE06.", "The values leave out spin–orbit coupling."], "caution": "Some of these results are doubtful; see the notes after them.", "structure": {"cell": {"a": 6.104, "c": 14.571}, "sites": [["Sr", "6c", 0, 0, 0.2382], ["Bi", "3a", 0, 0, 0], ["Bi", "3b", 0, 0, 0.5], ["O", "18f", 0.0258, 0.4198, 0.7513]], "relaxed_in": "r²SCAN", "starting_structure": "a guess, made by putting other elements into another crystal's structure, and relaxing or resizing it with learned potentials"}, "values": {"electronic_permittivity": 5.93, "refractive_index": 2.44, "principal_refractive_indices": [2.347, 2.479, 2.479], "birefringence": 0.132, "reflectance_below_the_gap": 0.175, "electronic_polarisability_Å3_per_formula_unit": 11.6, "electronic_permittivity_tensor": [[6.15, 0, 0], [0, 6.15, 0], [0, 0, 5.51]], "born_charges_e": [{"site": "Sr", "mean": 2.5, "tensor": [[2.6, 0.09, 0], [-0.09, 2.6, 0], [0, 0, 2.31]]}, {"site": "Bi1", "mean": 5.71, "tensor": [[5.52, 1.17, 0], [-1.17, 5.52, 0], [0, 0, 6.07]]}, {"site": "Bi2", "mean": 5.03, "tensor": [[5.43, -0.69, 0], [0.69, 5.43, 0], [0, 0, 4.23]]}, {"site": "O", "mean": -2.62, "tensor": [[-2.86, -0.9, 0.99], [-0.69, -2.52, 0.79], [1.01, 0.64, -2.49]]}]}, "ground_state": {"method": "r²SCAN", "program": "dft", "energy_above_hull_meV_per_atom": 23, "magnetic_order": "none"}, "notes_on_the_results": {"notes": ["Where the gap without exact exchange is narrow or closed, as it is here, HSE06's electronic permittivity can be far off. In our test on PbS, as HSE06 relaxed it, it was 24% too low.", "The remaining notes are on the crystal's structure and ground state.", "The crystal lies 23 meV per atom above another structure of this formula, a measured one (COD 1008815) in space group P2_1/c.", "At its size, the gap in r²SCAN is typically 20 to 40% too narrow, by our tests, and can be under half the real one."]}, "run_times": {"this_property": ["HSE06 single point (10 atoms, 3×3×3 k-mesh): 8 s on 16 vCPUs (AMD EPYC).", "HSE06 DFPT permittivity and Born charges with their ground state (10 atoms, 3×3×3 k-mesh, 6×6×6 k-mesh for the field's response in a reduced basis, 8×8×8 k-mesh for the sum of the electric susceptibility, 2×2×2 k-mesh for the exact exchange in that response): 6.9 min on 16 vCPUs (AMD EPYC).", "Together these used 1.9 vCPU-hours."]}}